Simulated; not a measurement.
{"formula": "ThNiSn", "space_group": "F-43m", "property": "core-level binding energy in X-ray photoemission", "of": {"line": "Ni 2p3/2"}, "method": {"name": "HSE06 without the valence electrons' spin–orbit coupling, with a core electron taken out of one atom in a supercell of 24 atoms, and the valence electrons relaxed (ΔSCF)", "program": "dft", "known_error": "In our tests without moments, this calculation in HSE06 put 15 measured lines of elements past Ti too low by 0.4 to 2.8 eV, so only differences between one element's crystals should be set against measurements."}, "notes": ["The hole leaves the supercell charged. The DFT code adds 0.10 eV for its periodic images, with the electrons' permittivity of 25.6 that it gives in r²SCAN.", "Counted from the valence band's top, an energy tells as much of that top as of the atom's charge, and a spectrum that is counted from the Fermi level would lie higher.", "The energies are the calculation's own, with no measured line to set their scale. In the supercell, the DFT code's search for a lower state of the electrons was off. Satellites, vibrations and surfaces are left out.", "The remaining notes are on the crystal's structure and ground state.", "The ground state's two gaps alone don't show whether spin–orbit coupling has inverted the bands.", "In an intermetallic compound, boride, carbide or silicide of a transition metal, the gap in r²SCAN can be too wide as well as too narrow.", "With spin–orbit coupling a gap in r²SCAN is usually too narrow, unless the bands are inverted, so it needn't be nearer the real one than the gap without."], "caution": "The crystal's structure or ground state is in some doubt; see the notes after the results.", "values": {"binding_energy_from_the_valence_band_top_eV": 850.15, "counted_from": "the valence band's top"}, "structure": {"cell": {"a": 6.561}, "sites": [["Th", "4a", 0, 0, 0], ["Ni", "4c", 0.25, 0.25, 0.25], ["Sn", "4b", 0.5, 0.5, 0.5]], "relaxed_in": "r²SCAN", "starting_structure": "a measured one from the Crystallography Open Database"}, "ground_state": {"method": "r²SCAN", "program": "dft", "energy_above_hull_meV_per_atom": 0, "magnetic_order": "none"}, "notes_on_the_results": {"notes": ["The same calculation in plain r²SCAN gives 855.70 eV. Part of that difference is the core's own, and alike in all of the element's crystals.", "The remaining notes are on the crystal's structure and ground state.", "Learned potentials relaxed some other structures of this formula and put them higher, and DFT didn't calculate them, so one may still be lower."]}, "run_times": {"this_property": ["HSE06 single point (3 atoms, 128 k-points): 6 s on 16 vCPUs (AMD EPYC).", "r²SCAN DFPT permittivity and Born charges with their ground state (3 atoms, 432 k-points, 1,024-point k-mesh for the density and further k-points of its own for the field's response): 40 s on 4 vCPUs (Intel Xeon).", "pydefect, image-charge correction: 1 s on 4 vCPUs (Intel Xeon).", "HSE06 ΔSCF core-level binding energy from a ground state and a spin-polarised core-hole run (24 atoms, 16 k-points): 9.3 min on 16 vCPUs (Intel Xeon).", "r²SCAN single point (3 atoms, 128 k-points): 5 s on 4 vCPUs (Intel Xeon).", "r²SCAN ΔSCF core-level binding energy from a ground state and a spin-polarised core-hole run (24 atoms, 16 k-points): 36 s on 16 vCPUs (Intel Xeon).", "Together these used 2.7 vCPU-hours."]}}